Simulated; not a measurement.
{"formula": "C21H30AuF6Sb", "space_group": "R3", "property": "orbital make-up of the electronic states", "method": {"name": "r²SCAN+rVV10, with Löwdin's projections of the states", "program": "our DFT code", "known_error": "In our tests on 61 crystals, our DFT code and VASP agreed within 0.05 eV on a centre and 1 point on a share nine times in ten, but another choice of orbitals often changes a share by 10 to 60% of itself, and typically moves a centre by 0.1 eV, or by 0.3 for an early metal's d and 0.7 for a metal's p."}, "notes": ["Our DFT code projects the states on free atoms' orbitals, made orthogonal by Löwdin's method, and our own script averages over energy, so counts and shares are approximate.", "A shell's centre is the mean energy of the middle 80% of its filled states, over all its element's atoms, and its marks are the means around their 10% and 90% points. Its count includes its share of the bonds, so a formally empty shell has one too.", "What a shell has below the lowest energy that is counted, as in the 2s bands of N, O and F, is left out, so its count can be short.", "Energies are from the valence-band top, and states are counted down to −12 eV, or −17 for Sb 5s. A shell may have gaps between its marks, so its centre is a mean and needn't be a level. Weight in a distant band can pull a mark far out, and the centre too.", "The shares of the highest filled and the lowest empty state are means over any states that are degenerate with them. Those within 0.3 eV can differ, since a flatter band nearby can outweigh that state.", "The rest of the states lies in shells that aren't named, such as most elements' outer s, or in no orbital, as between the atoms. Most metals' empty p shells aren't projected on, so their neighbours' counts and shares take in part of that weight.", "These states are calculated without spin–orbit coupling, which would split Au 5d and Sb 5p.", "The remaining notes are on the crystal's structure and ground state.", "In a crystal of molecules, the gap in r²SCAN+rVV10 was typically 35 to 45% narrower than by G₀W₀ in our tests."], "structure": {"cell": {"a": 11.195, "c": 13.981}, "sites": [["Au", "3a", 0, 0, 0.0028], ["C", "9b", -0.0014, 0.2483, 0.5828], ["C", "9b", 0.0793, 0.4072, 0.5676], ["C", "9b", 0.0996, 0.8855, 0.602], ["C", "9b", 0.1088, 0.7509, 0.5955], ["C", "9b", 0.1349, 0.4618, 0.6664], ["C", "9b", 0.1922, 0.7589, 0.6827], ["C", "9b", 0.2075, 0.4234, 0.5152], ["Sb", "3a", 0, 0, 0.2925], ["H", "9b", 0.01, 0.6866, 0.9201], ["H", "9b", 0.0199, 0.4481, 0.5334], ["H", "9b", 0.0302, 0.8836, 0.5465], ["H", "9b", 0.0648, 0.2616, 0.0552], ["H", "9b", 0.0596, 0.8952, 0.6711], ["H", "9b", 0.1146, 0.3722, 0.3075], ["H", "9b", 0.1356, 0.4107, 0.1847], ["H", "9b", 0.1362, 0.0884, 0.8338], ["H", "9b", 0.1466, 0.7246, 0.7529], ["H", "9b", 0.1811, 0.3633, 0.4492], ["F", "9b", 0.0625, 0.9049, 0.2132], ["F", "9b", 0.1593, 0.066, 0.3701]], "relaxed_in": "r²SCAN+rVV10", "starting_structure": "a measured one from the Crystallography Open Database"}, "values": {"filled_shells": {"Au 5d": {"electrons_per_atom": 9.3, "centre_eV": -2.53, "lower_mark_eV": -4.9, "upper_mark_eV": -1.2}, "C 2p": {"electrons_per_atom": 2.9, "centre_eV": -3.74, "lower_mark_eV": -7.7, "upper_mark_eV": -1.3}, "Sb 5s": {"electrons_per_atom": 0.6, "centre_eV": -9.31, "lower_mark_eV": -9.4, "upper_mark_eV": -9.3}, "Sb 5p": {"electrons_per_atom": 0.8, "centre_eV": -6.18, "lower_mark_eV": -6.3, "upper_mark_eV": -5.0}, "H 1s": {"electrons_per_atom": 0.7, "centre_eV": -4.58, "lower_mark_eV": -8.4, "upper_mark_eV": -1.7}, "F 2p": {"electrons_per_atom": 5.6, "centre_eV": -4.09, "lower_mark_eV": -6.4, "upper_mark_eV": -3.0}}, "shares_within_0.3_eV_of_the_valence_band_top_percent": {"C 2p": 82, "Au 5d": 9, "H 1s": 5, "the rest": 4}, "shares_within_0.3_eV_of_the_conduction_band_bottom_percent": {"Sb 5s": 50, "F 2p": 34, "H 1s": 4, "C 2p": 3, "the rest": 9}, "shares_of_the_highest_filled_state_percent": {"C 2p": 83, "Au 5d": 8, "H 1s": 5, "the rest": 4}, "shares_of_the_lowest_empty_state_percent": {"Sb 5s": 47, "F 2p": 31, "H 1s": 7, "C 2p": 3, "the rest": 11}}, "ground_state": {"method": "r²SCAN+rVV10", "program": "our DFT code", "energy_above_hull_meV_per_atom": 124, "magnetic_order": "none"}, "run_times": {"this_property": ["Our DFT code, r²SCAN+rVV10 single point with density of states (59 atoms, 4×4×4 k-mesh, 7×7×7 k-mesh for the density of states): 2.2 min on 16 vCPUs (Intel Xeon)."]}}